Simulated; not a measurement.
{"formula": "NbRh5Ge", "space_group": "P4/mmm", "property": "orbital make-up of the electronic states", "method": {"name": "r²SCAN, with Löwdin's projections of the states", "program": "our DFT code", "known_error": "In our tests on 61 crystals, our DFT code and VASP agreed within 0.05 eV on a centre and 1 point on a share nine times in ten, but another choice of orbitals often changes a share by 10 to 60% of itself, and typically moves a centre by 0.1 eV, or by 0.3 for an early metal's d and 0.7 for a metal's p."}, "notes": ["Our DFT code projects the states on free atoms' orbitals, made orthogonal by Löwdin's method, and our own script averages over energy, so counts and shares are approximate.", "A shell's centre is the mean energy of the middle 80% of its filled states, over all its element's atoms, and its marks are the means around their 10% and 90% points. Its count includes its share of the bonds, so a formally empty shell has one too.", "Energies are from the Fermi level, and states are counted down to −12 eV, or −17 for Nb 4d, Ge 4s and Ge 4p. A shell may have gaps between its marks, so its centre is a mean and needn't be a level. Weight in a distant band can pull a mark far out, and the centre too.", "Densities of states are of both spins, and are converged to about 5%, except beside narrow peaks and in dips. Those at the Fermi level are averaged over about 0.1 eV, so beside a steep edge they take in its tail.", "The rest of the states lies in shells that aren't named, such as most elements' outer s, or in no orbital, as between the atoms. Most metals' empty p shells aren't projected on, so their neighbours' counts and shares take in part of that weight."], "structure": {"cell": {"a": 3.937, "c": 6.733}, "sites": [["Nb", "1a", 0, 0, 0], ["Rh", "1c", 0.5, 0.5, 0], ["Rh", "4i", 0, 0.5, 0.2775], ["Ge", "1d", 0.5, 0.5, 0.5]], "relaxed_in": "r²SCAN", "starting_structure": "a calculated one from the Alexandria database"}, "values": {"filled_shells": {"Nb 4d": {"electrons_per_atom": 4.0, "centre_eV": -2.99, "lower_mark_eV": -5.1, "upper_mark_eV": -0.8}, "Rh 4d": {"electrons_per_atom": 8.2, "centre_eV": -2.69, "lower_mark_eV": -4.9, "upper_mark_eV": -0.8}, "Ge 4s": {"electrons_per_atom": 1.3, "centre_eV": -9.57, "lower_mark_eV": -10.4, "upper_mark_eV": -4.2}, "Ge 4p": {"electrons_per_atom": 2.8, "centre_eV": -3.9, "lower_mark_eV": -5.8, "upper_mark_eV": -0.9}}, "states_at_the_fermi_level_per_eV_per_atom": 0.57, "mean_states_per_eV_per_atom_in_ranges_from_the_fermi_level": {"−1.5 to 0 eV": 1.1, "−0.3 to 0 eV": 0.65, "0 to 0.3 eV": 0.76, "0 to 1.5 eV": 0.41}, "shares_at_the_fermi_level_percent": {"Rh 4d": 79, "Nb 4d": 7, "Ge 4p": 4, "Ge 4s": 1, "the rest": 10}, "states_at_the_fermi_level_per_eV_per_atom_of_its_element": {"Nb 4d": 0.28, "Rh 4d": 0.64, "Ge 4s": 0.033, "Ge 4p": 0.15}}, "ground_state": {"method": "r²SCAN", "program": "our DFT code", "energy_above_hull_meV_per_atom": 46, "magnetic_order": "none"}, "notes_on_the_results": {"notes": ["Within 1.5 eV of the Fermi level the density of states, per eV and atom and averaged over about 0.1 eV, is highest (1.54) at −1.05 eV. Within 1.5 eV of the Fermi level it is lowest (0.12) at +1.10 eV."]}, "run_times": {"this_property": ["Our DFT code, r²SCAN single point with density of states (7 atoms, 486 k-points, 2,890-point k-mesh for the density of states): 51 s on 4 vCPUs (Intel Xeon)."]}}